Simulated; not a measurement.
{"formula": "Ge3(PO4)F3", "space_group": "R3", "property": "piezoelectric response", "method": {"name": "r²SCAN, from the Berry phases and stresses of strained cells, the Born charges and the vibrations at Γ, at 0 K", "program": "dft", "known_error": "In our tests of r²SCAN on three crystals like wurtzite, d₃₃ was 2 to 20% from the measured one, and a soft crystal's coefficients, or those whose electrons' and atoms' parts largely cancel, can be much further off."}, "notes": ["The remaining notes are on the crystal's structure and ground state.", "The gap in r²SCAN is typically 20 to 30% too narrow, by our tests."], "caution": "The crystal's structure or ground state is in some doubt; see the notes after the results.", "structure": {"cell": {"a": 11.607, "c": 4.557}, "sites": [["Ge", "9b", 0.1005, 0.5391, 0], ["P", "3a", 0, 0, 0.8659], ["O", "3a", 0, 0, 0.529], ["O", "9b", 0.0938, 0.9507, 0.9725], ["F", "9b", 0.1299, 0.3965, 0.0701]], "relaxed_in": "r²SCAN", "starting_structure": "a calculated one from the Open Quantum Materials Database"}, "values": {"largest_longitudinal_e_C_per_m2": null, "largest_longitudinal_d_pC_per_N": null, "largest_shear_d_pC_per_N": null, "size_of_hydrostatic_d_pC_per_N": null, "largest_longitudinal_g_mV_m_per_N": null, "largest_thickness_coupling_k2_percent": null, "largest_shear_thickness_coupling_k2_percent": null, "largest_clamped_film_e31f_C_per_m2": null, "largest_harvesting_figure_GPa": null, "e_C_per_m2": null, "d_pC_per_N": null}, "ground_state": {"method": "r²SCAN", "program": "dft", "energy_above_hull_meV_per_atom": 24, "magnetic_order": "none"}, "notes_on_the_results": {"notes": ["No reliable coefficients were found. A vibration at Γ is imaginary, at 50i cm⁻¹, so in r²SCAN the crystal would distort, unless zero-point motion or heat holds it. The response to a strain is given only at a minimum. That vibration's kinetic energy is 66% Ge and 24% O.", "The remaining notes are on the crystal's structure and ground state.", "The crystal's relaxation moved far from the starting structure."]}, "run_times": {"this_property": ["r²SCAN DFPT Γ-point phonons, permittivity and Born charges with their ground state (11 atoms, 54 k-points, further k-points of its own for the field's response): 21 s on 16 vCPUs (AMD EPYC)."]}}